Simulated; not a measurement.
{"material": "amorphous SiO₂/largely crystalline HfO₂ with an oxide layer of 75% Ga and 25% Te", "family": "dipole layers between amorphous silica and largely crystalline hafnia", "design": {"dopant": "Te", "codopant": "Ga", "share": 75}, "added_cations_1e14_per_cm2": {"Ga": 5.44, "Te": 1.81}, "method": "Learned potentials made this structure. NEP89 quenched the two films, and PET-MAD relaxed them, and then, with every mass set to 25 u, melted the middle of the stack at 5000 K, held it at 3200 K for 4.5 ps, cooled it to 1400 K in 9 ps and then to 100 K, and relaxed it. r²SCAN at 500 eV (PAW, Γ point, dipole correction) then relaxed it for up to 12 steps, towards 0.12 eV/Å. Atoms tagged 0 stayed where the potentials put them, and those tagged 2 moved as one body. The undoped stacks' and crystalline oxides' values were calculated beforehand in the DFT code, with the same PAW files. A threshold shift is the vacuum step of a blank, which is the same stack with a layer of HfO₂, less this stack's.", "check_against_measurements": "This method missed its check: for six elements, differences between mean shifts were 0.32 V off, where 0.25 was allowed and predicting no change gives 0.44. That supports a large change's direction, and not its size. The other quantities are unchecked. No measured shift was compared for Ga. No measured shift was compared for Te.", "limits": "There is no silicon channel, gate metal or fixed charge, and the layer was put at the interface by hand. The potentials have no explicit long-range electrostatics. PET-MAD's energies favour large dipoles more than r²SCAN's do, so it probably exaggerates differences between layers. The slab's free faces can set its gap. The melt's height is fixed by an assumed volume for each oxide, which the added thickness mostly repeats.", "note": "This is one small glass. Its step scatters from glass to glass by 0.6 to 1.2 V, depending on the layer, so only the mean of many is a prediction. A state's shares are as the DFT code divides it among the atoms, and another division would give other shares.", "zero_of_the_shifts": "The blank only adds HfO₂ to HfO₂, which should shift nothing, yet its vacuum step lies 0.26 ± 0.05 V from that of the stack with no layer, for an unknown cause. So the zero of these shifts is unsure by about that much, and those from the blank were mostly more negative than the measured ones. This layer's mean shift is negative from the blank and positive from the stack with no layer, so the calculation doesn't show which way it moves a threshold.", "threshold_shift_of_all_cells_V": {"mean": -0.071, "standard_error": 0.067, "cells": 128, "mean_from_the_stack_with_no_layer": 0.193}, "r2SCAN": {"vacuum_step_hafnia_less_silica_eV": -1.689, "slab_gap_eV": 3.754, "highest_filled_state_shares": {"Si": 0.0, "O": 0.77, "Hf": 0.03, "Ga": 0.01, "Te": 0.19}, "lowest_empty_state_shares": {"Si": 0.0, "O": 0.46, "Hf": 0.11, "Ga": 0.03, "Te": 0.4}, "threshold_shift_V": 0.216, "largest_force_left_eV_per_angstrom": 0.118, "dopants": {"Ga": {"effective_coordination_number": 3.85, "oxygen_bond_angstrom": 1.85, "share_of_its_oxygens_on_Si": 0.38, "share_of_its_oxygens_on_Hf": 0.57}, "Te": {"effective_coordination_number": 3.18, "oxygen_bond_angstrom": 1.929, "share_of_its_oxygens_on_Si": 0.0, "share_of_its_oxygens_on_Hf": 0.86}}, "Si_O_Si_bridges": 43, "oxygens_on_one_Si": 10, "O_O_bonds": 0}, "structure_from_the_learned_potentials": {"cell_angstrom": [10.5, 10.5, 29.0], "elements": "Si Si O O O O O Si O O Si O O O Si O O O Si O O Si Si O O O O Si O O O O Si O Si O Si O Si O O O O O Si O Si Si Si O O Si Si O O O O O O Si O O O O O Si O Si Si O Si O O O O Hf O Hf Hf Hf O O O O O O Hf Hf Hf O O O Hf Hf Hf O O O O O Hf O O O O Hf Hf O O Hf O Hf O O O Hf Hf O O O Hf Hf O O Hf O Hf Hf O Hf O Hf O O O O O O O O O O O O O O O O Ga Te Ga O Ga O O O Ga O O O Ga O Ga O Te", "tags": "000111010100000011001001000110110001111011011111100000000101101100010110222122122112112112122112112122221111222212121212121111222122111111112222111111111111111111111", "positions_angstrom": [[7.484, 8.54, 6.253], [7.099, 0.85, 6.242], [1.597, 6.34, 5.911], [5.173, 0.342, 11.924], [5.286, 4.864, 12.148], [7.915, 0.486, 11.625], [4.735, 9.194, 8.92], [1.165, 9.692, 12.966], [6.748, 2.186, 5.376], [9.737, 2.666, 11.405], [2.865, 2.581, 6.378], [6.34, 3.605, 7.486], [8.898, 7.745, 6.3], [1.711, 3.65, 5.942], [1.023, 4.974, 6.553], [5.766, 0.5, 7.142], [1.332, 8.17, 12.448], [7.185, 2.128, 16.262], [5.43, 6.338, 6.017], [4.28, 2.982, 5.738], [6.279, 2.573, 11.146], [6.027, 9.98, 8.392], [9.657, 0.68, 8.072], [9.99, 4.664, 9.824], [5.428, 6.012, 7.632], [2.886, 7.628, 7.868], [1.308, 4.886, 8.155], [4.937, 6.348, 12.723], [1.405, 6.392, 10.463], [9.919, 5.189, 6.361], [6.519, 0.402, 9.596], [9.525, 2.876, 16.173], [6.574, 5.019, 8.269], [10.076, 2.051, 8.866], [5.82, 3.424, 5.945], [1.572, 3.087, 10.191], [6.449, 0.971, 11.104], [2.53, 0.016, 12.638], [2.27, 7.497, 11.28], [6.456, 7.503, 5.587], [4.128, 3.725, 10.046], [8.727, 8.53, 11.506], [7.07, 8.876, 7.802], [0.778, 2.378, 14.118], [5.516, 3.972, 10.838], [6.477, 4.833, 9.846], [8.576, 1.576, 15.587], [3.65, 0.955, 11.889], [9.112, 10.026, 11.052], [3.097, 2.569, 7.978], [2.08, 8.963, 5.782], [1.762, 10.338, 6.612], [2.645, 7.499, 6.263], [8.332, 1.097, 7.262], [2.472, 10.2, 8.056], [7.482, 9.965, 5.442], [10.321, 6.966, 8.312], [2.554, 8.721, 10.257], [4.007, 6.961, 5.574], [0.519, 5.792, 9.255], [3.598, 2.4, 12.615], [2.395, 1.121, 5.858], [9.45, 10.194, 9.445], [6.256, 7.273, 12.546], [0.201, 0.15, 6.942], [9.241, 6.435, 7.19], [7.943, 5.784, 7.882], [10.45, 3.101, 10.052], [3.154, 8.936, 8.79], [10.407, 10.478, 12.128], [3.008, 2.655, 9.591], [5.884, 4.93, 5.289], [5.594, 4.191, 21.694], [5.597, 7.692, 21.688], [8.122, 0.698, 21.888], [4.978, 7.081, 18.99], [8.119, 7.696, 21.885], [4.338, 0.691, 23.272], [0.382, 0.861, 19.411], [9.588, 4.194, 23.284], [2.868, 7.688, 21.879], [4.417, 5.198, 19.595], [1.658, 5.529, 20.037], [0.347, 0.704, 21.69], [8.889, 8.041, 17.138], [5.963, 3.738, 17.743], [4.339, 4.189, 23.277], [4.935, 2.089, 16.686], [8.179, 7.848, 19.141], [5.628, 2.443, 23.651], [6.875, 6.145, 20.016], [0.343, 4.192, 21.7], [9.588, 7.695, 23.272], [1.148, 3.012, 16.388], [6.247, 4.181, 19.649], [3.188, 2.437, 23.706], [4.312, 8.87, 19.446], [6.947, 2.406, 20.178], [0.379, 9.446, 23.634], [0.924, 8.97, 17.179], [1.756, 9.442, 22.167], [0.346, 7.69, 21.69], [2.872, 0.694, 21.881], [3.189, 9.439, 23.692], [7.608, 5.523, 15.895], [4.311, 0.395, 19.55], [2.149, 10.414, 16.264], [9.06, 0.181, 16.173], [8.438, 5.95, 23.705], [9.591, 0.695, 23.275], [5.598, 0.702, 21.692], [1.752, 2.442, 22.18], [4.103, 6.503, 17.293], [5.627, 9.442, 23.639], [1.313, 2.578, 20.032], [7.004, 5.944, 22.177], [10.301, 4.679, 19.635], [8.119, 4.195, 21.897], [3.185, 3.518, 17.353], [3.189, 5.944, 23.703], [2.853, 3.933, 19.278], [7.006, 9.446, 22.175], [3.421, 9.042, 15.559], [5.891, 0.781, 18.395], [3.933, 5.119, 15.804], [0.997, 1.27, 17.482], [4.336, 7.689, 23.267], [1.751, 5.939, 22.179], [8.44, 9.445, 23.703], [7.864, 3.95, 16.939], [0.378, 5.946, 23.651], [7.004, 2.445, 22.182], [6.622, 7.475, 17.901], [1.779, 9.778, 19.893], [9.886, 9.221, 19.368], [9.763, 6.575, 19.374], [2.772, 1.709, 15.532], [9.099, 1.356, 19.032], [7.301, 9.495, 19.998], [3.341, 1.214, 10.305], [8.44, 2.444, 23.711], [5.627, 5.943, 23.644], [0.38, 2.441, 23.654], [2.868, 4.19, 21.894], [2.188, 4.346, 15.062], [8.516, 1.645, 13.995], [4.039, 2.418, 19.801], [8.389, 4.28, 18.828], [7.451, 0.775, 19.396], [0.921, 8.172, 19.019], [2.587, 2.808, 13.997], [4.899, 3.491, 15.304], [9.955, 1.903, 12.973], [4.44, 6.178, 14.245], [5.333, 0.462, 15.531], [6.256, 8.326, 15.168], [7.803, 8.012, 12.982], [0.726, 4.194, 17.96], [8.759, 7.989, 14.533], [3.525, 0.478, 17.689], [9.773, 9.068, 15.797], [3.658, 6.926, 11.854], [7.556, 7.307, 16.041], [0.81, 9.75, 14.583], [5.136, 9.275, 16.346]]}, "structure_after_r2SCAN": {"cell_angstrom": [10.5, 10.5, 29.0], "elements": "Si Si O O O O O Si O O Si O O O Si O O O Si O O Si Si O O O O Si O O O O Si O Si O Si O Si O O O O O Si O Si Si Si O O Si Si O O O O O O Si O O O O O Si O Si Si O Si O O O O Hf O Hf Hf Hf O O O O O O Hf Hf Hf O O O Hf Hf Hf O O O O O Hf O O O O Hf Hf O O Hf O Hf O O O Hf Hf O O O Hf Hf O O Hf O Hf Hf O Hf O Hf O O O O O O O O O O O O O O O O Ga Te Ga O Ga O O O Ga O O O Ga O Ga O Te", "tags": "000111010100000011001001000110110001111011011111100000000101101100010110222122122112112112122112112122221111222212121212121111222122111111112222111111111111111111111", "positions_angstrom": [[7.484, 8.54, 6.253], [7.099, 0.85, 6.242], [1.597, 6.34, 5.911], [5.226, 0.281, 11.875], [5.294, 4.782, 12.135], [7.966, 0.407, 11.573], [4.735, 9.194, 8.92], [1.202, 9.641, 12.844], [6.748, 2.186, 5.376], [9.759, 2.658, 11.392], [2.865, 2.581, 6.378], [6.34, 3.605, 7.486], [8.898, 7.745, 6.3], [1.711, 3.65, 5.942], [1.023, 4.974, 6.553], [5.766, 0.5, 7.142], [1.378, 8.095, 12.425], [7.148, 2.034, 16.035], [5.43, 6.338, 6.017], [4.28, 2.982, 5.738], [6.361, 2.533, 11.146], [6.027, 9.98, 8.392], [9.657, 0.68, 8.072], [10.005, 4.649, 9.83], [5.428, 6.012, 7.632], [2.886, 7.628, 7.868], [1.308, 4.886, 8.155], [4.984, 6.297, 12.63], [1.43, 6.349, 10.441], [9.919, 5.189, 6.361], [6.556, 0.404, 9.568], [9.494, 2.739, 15.986], [6.574, 5.019, 8.269], [10.076, 2.051, 8.866], [5.82, 3.424, 5.945], [1.604, 3.048, 10.188], [6.506, 0.932, 11.085], [2.577, -0.047, 12.556], [2.305, 7.444, 11.242], [6.456, 7.503, 5.587], [4.185, 3.65, 10.024], [8.778, 8.453, 11.389], [7.07, 8.876, 7.802], [0.831, 2.357, 13.994], [5.564, 3.909, 10.822], [6.502, 4.81, 9.844], [8.553, 1.416, 15.467], [3.702, 0.881, 11.806], [9.147, 9.955, 10.969], [3.097, 2.569, 7.978], [2.08, 8.963, 5.782], [1.762, 10.338, 6.612], [2.645, 7.499, 6.263], [8.332, 1.097, 7.262], [2.472, 10.2, 8.056], [7.482, 9.965, 5.442], [10.321, 6.966, 8.312], [2.552, 8.7, 10.251], [4.007, 6.961, 5.574], [0.514, 5.783, 9.246], [3.645, 2.345, 12.473], [2.395, 1.121, 5.858], [9.472, 10.149, 9.38], [6.311, 7.184, 12.365], [0.201, 0.15, 6.942], [9.241, 6.435, 7.19], [7.943, 5.784, 7.882], [10.48, 3.091, 10.044], [3.154, 8.936, 8.79], [10.473, 10.415, 11.981], [3.037, 2.608, 9.583], [5.884, 4.93, 5.289], [5.554, 4.093, 21.392], [5.556, 7.594, 21.386], [8.081, 0.6, 21.586], [4.954, 7.026, 18.758], [8.078, 7.598, 21.583], [4.297, 0.593, 22.97], [0.354, 0.757, 19.122], [9.547, 4.096, 22.981], [2.827, 7.59, 21.576], [4.405, 5.127, 19.331], [1.616, 5.439, 19.761], [0.307, 0.606, 21.388], [8.91, 7.878, 16.937], [5.919, 3.721, 17.424], [4.299, 4.091, 22.975], [4.89, 2.012, 16.407], [8.153, 7.738, 18.888], [5.587, 2.345, 23.349], [6.862, 6.064, 19.734], [0.303, 4.094, 21.398], [9.547, 7.597, 22.97], [1.128, 2.934, 16.134], [6.231, 4.099, 19.339], [3.148, 2.339, 23.404], [4.296, 8.817, 19.202], [6.918, 2.321, 19.875], [0.339, 9.348, 23.332], [0.924, 8.87, 16.929], [1.716, 9.344, 21.865], [0.305, 7.592, 21.388], [2.831, 0.597, 21.579], [3.148, 9.341, 23.39], [7.591, 5.448, 15.565], [4.312, 0.326, 19.301], [2.171, 10.344, 16.032], [8.955, 0.015, 16.111], [8.398, 5.852, 23.403], [9.551, 0.598, 22.973], [5.558, 0.604, 21.39], [1.712, 2.344, 21.878], [4.02, 6.482, 17.101], [5.587, 9.345, 23.337], [1.295, 2.478, 19.738], [6.963, 5.846, 21.875], [10.258, 4.573, 19.34], [8.079, 4.097, 21.595], [3.174, 3.457, 17.121], [3.149, 5.846, 23.401], [2.84, 3.866, 19.039], [6.966, 9.348, 21.873], [3.446, 8.989, 15.291], [5.872, 0.71, 18.112], [3.93, 5.06, 15.646], [0.973, 1.18, 17.204], [4.296, 7.591, 22.965], [1.711, 5.841, 21.877], [8.4, 9.347, 23.401], [7.829, 3.886, 16.626], [0.338, 5.848, 23.349], [6.963, 2.348, 21.88], [6.589, 7.388, 17.629], [1.744, 9.668, 19.612], [9.859, 9.126, 19.098], [9.749, 6.478, 19.122], [2.812, 1.646, 15.338], [9.086, 1.31, 18.791], [7.269, 9.41, 19.698], [3.377, 1.136, 10.227], [8.4, 2.346, 23.409], [5.587, 5.845, 23.342], [0.339, 2.343, 23.352], [2.828, 4.093, 21.592], [2.197, 4.341, 14.861], [8.587, 1.399, 13.878], [4.035, 2.358, 19.541], [8.341, 4.226, 18.508], [7.436, 0.691, 19.085], [0.889, 8.069, 18.752], [2.675, 2.807, 13.851], [4.83, 3.412, 15.026], [10.007, 1.797, 12.893], [4.513, 6.192, 14.166], [5.313, 0.404, 15.241], [6.346, 8.319, 14.901], [7.832, 7.938, 12.843], [0.69, 4.135, 17.68], [8.839, 7.909, 14.355], [3.512, 0.391, 17.458], [9.797, 8.969, 15.65], [3.698, 6.863, 11.774], [7.575, 7.226, 15.803], [0.783, 9.757, 14.432], [5.164, 9.228, 16.049]]}, "run_times": ["melt and quench of 2 cells with the learned potential PET-MAD, 64 runs (165 atoms): 2,039 to 6,008 s each on 4 vCPUs (AMD EPYC, Intel Xeon).", "r²SCAN relaxation, 128 runs (165 atoms): 120 to 684 s each on 16 vCPUs (AMD EPYC, Intel Xeon).", "HSE06 single point, 4 runs (165 atoms): 611 to 783 s each on 16 vCPUs (AMD EPYC)."]}